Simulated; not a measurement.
{"formula": "C20H16Br2Fe2", "space_group": "P2_1/c", "property": "Bader charges", "method": {"name": "r²SCAN+rVV10, with Bader's analysis of the density", "program": "our DFT code", "known_error": "In our tests on over 100 crystals, our DFT code's and VASP's mean charges of an element differed by 0.01 e in the median, and by about 0.3 e at most, in perchlorates, where our DFT code's match a calculation with all the electrons."}, "notes": ["Sites are numbered by element in the order of the structure's list, and are given only where an element's atoms differ by 0.05 e or more.", "A Bader charge is not an oxidation state: in a salt it's usually smaller, and in an alloy it also counts how the atoms share the space.", "Our own script averages the atoms' charges, and gives any maximum of the density on a bond between two like atoms of a non-metal or metalloid to those atoms.", "The remaining notes are on the crystal's structure and ground state.", "In a crystal of molecules, the gap in r²SCAN+rVV10 was typically 35 to 45% narrower than by G₀W₀ in our tests."], "structure": {"cell": {"a": 8.666, "b": 10.392, "c": 11.757, "beta": 128.76}, "sites": [["Fe", "4e", 0.1754, 0.1655, 0.4601], ["C", "4e", 0.0165, 0.0139, 0.4478], ["C", "4e", 0.0168, 0.6003, 0.2482], ["C", "4e", 0.1039, 0.5948, 0.1781], ["C", "4e", 0.1507, 0.148, -0.0019], ["C", "4e", 0.1586, 0.0234, 0.334], ["C", "4e", 0.1795, 0.5295, 0.955], ["C", "4e", 0.2358, 0.2245, 0.1255], ["C", "4e", 0.2739, 0.1576, 0.9564], ["C", "4e", 0.4105, 0.2189, 0.6606], ["C", "4e", 0.4357, 0.241, 0.0568], ["H", "4e", 0.0129, 0.0958, 0.9398], ["H", "4e", 0.0738, 0.6548, 0.3456], ["H", "4e", 0.179, 0.2407, 0.1839], ["H", "4e", 0.2361, 0.6445, 0.2122], ["H", "4e", 0.2606, 0.0105, 0.3112], ["H", "4e", 0.2475, 0.1109, 0.8636], ["H", "4e", 0.3012, 0.5881, 0.041], ["H", "4e", 0.4461, 0.7307, 0.9452], ["Br", "4e", 0.4186, 0.6097, 0.6771]], "relaxed_in": "r²SCAN+rVV10", "starting_structure": "a measured one from the Crystallography Open Database"}, "values": {"mean_charges_e": {"Fe": 0.83, "C": -0.14, "H": 0.09, "Br": -0.08}, "charges_of_unlike_sites_e": {"C1": -0.09, "C2": -0.15, "C3": -0.15, "C4": -0.15, "C5": -0.15, "C6": -0.15, "C7": -0.12, "C8": -0.14, "C9": -0.2, "C10": -0.13}, "mean_basin_volumes_Å3": {"Fe": 10.2, "C": 10.6, "H": 6.7, "Br": 36.0}}, "ground_state": {"method": "r²SCAN+rVV10", "program": "our DFT code", "energy_above_hull_meV_per_atom": 239, "magnetic_order": "none"}, "run_times": {"this_property": ["Our DFT code, r²SCAN+rVV10 single point with Bader charges (80 atoms, 48 k-points): 73 s on 16 vCPUs (Intel Xeon)."]}}